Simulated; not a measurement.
{"pair": "Y–W", "atomic_numbers": [39, 74], "series": ["Short-range repulsion between Y and another atom", "Short-range repulsion between W and another atom"], "about": "The energy of two neutral atoms as they're pushed together, over that of the separate atoms in the same method. It sets how an ion scatters and slows in plasma etching, sputtering and implantation. Each value is that of the lowest electronic state found with the nuclei at rest. A real collision can be too fast to stay in that state, and can eject electrons, and in a solid the neighbours change the last few eV.", "method": "All-electron calculations in PySCF, spin-unrestricted, with scalar relativity (spin-free X2C), Gaussian nuclei, density fitting and no spin–orbit coupling. The basis is Dyall's uncontracted all-electron triple-zeta one, to which we added even-tempered diffuse functions, and d and f functions in its gaps. It has no counterpoise correction. Of the functionals, r²SCAN is the main one, and only ωB97M-V has a term for dispersion.", "search": "At each distance r²SCAN searched the spins and the numbers of filled σ, π, δ and φ orbitals, in the like double-zeta basis, with real orbitals and the symmetry C2v. It moved one electron at a time, tried the neighbouring distances' configurations and orbitals, and tried opposite spins on the two atoms. The other methods ranked up to twelve of its configurations within 2 eV of its lowest, in that basis. Its own lowest few and each of theirs were then run in the triple-zeta basis, where each method gives its lowest. They all start from r²SCAN's orbitals, so they can miss a state that it puts higher or lacks, as where Hartree–Fock would part the two spins further, or slide into another of the same symmetry. No solution's stability was tested, so one may be a saddle point, and too high. For each free atom, up to eight within 2 eV were run in every method. A d-block atom was also run from every high-spin filling of its s and d orbitals, and of their hybrids. Under about 100 eV, Hartree–Fock then made a like search of its own for the pair, and gives the lower of its two results. MP2 and CCSD(T) weren't run on that search's states.", "correlated_methods": "CCSD(T) is unrestricted MP2 in the triple-zeta basis, plus the difference between CCSD(T) and MP2 in the double-zeta one, without its highest empty orbitals. For the pair it's the lowest over the configurations that are lowest in r²SCAN, ωB97M-V or MP2. A run with an amplitude over 0.6 has broken down, and isn't counted, for the pair or for an atom. CCSD(T) also needs the same Hartree–Fock determinant in both bases. So under 100 eV it isn't given where a jump in the difference between their MP2 correlation energies suggests otherwise, as at about 0.2% of points. MP2 and CCSD(T) correlate the outer 37 of the 113 electrons, and are given only at distances where a gap still lies between those and the rest. In MP2 tests of four heavy pairs that freeze shallow shells, that raised the repulsion by up to 4% at 20 to 110 eV, and by up to 16% at a few eV.", "formulas": "ZBL, Kr–C and Molière aren't calculations of this pair. They're the general screened Coulomb formulas that simulators of sputtering and implantation use, with the last two on Firsov's screening length, as in SDTrimSP's manual (Mutzke et al., report IPP 2019-02).", "numerical_checks": "A sample of 89 pairs was searched again, about twice as widely. Atoms with open d shells are the hardest to search, and there is one such atom in 39 of those pairs, and two in 14. Of the sample's 1845 distances, the second search was over 0.05 eV lower at 5 (at worst by 0.08 eV, for Mg–La at 2.2 Å, or 4% of its energy of 2.11 eV), and the first at 4 (at worst by 0.12 eV, for Br–Zr at 2 Å, or 7.1% of its energy of -1.67 eV). At 24 test geometries of 12 pairs, a much finer grid, exact integrals on the same density, and dropping fewer nearly dependent functions each moved r²SCAN's repulsion by at most 0.004 eV, and at most 0.7%.", "lab_check": "This sort of pair hasn't been checked against measurements, which we have only for pairs of noble gases. Pairs of noble gases missed our check against 26 curves of 14 pairs, which were fitted to the scattering of fast beams between 1954 and 1974, and mostly come from one review (Leonas, Sov. Phys. Usp. 15, 266 (1973)). At the middles of those curves, from 0.4 to 78 eV, r²SCAN's closest approach is off by a mean 5.4% (the mark was 5%, the signed mean is +3.7% and the worst 13%), CCSD(T)'s by 5.4% and the ZBL formula's by 9.7%. In its changes between pairs, of a mean 0.61 Å, r²SCAN is off by 21% (the mark was a third), with the right sign in 219 of the 222 over 0.1 Å.", "doubts": ["All the methods lack spin–orbit coupling, which is strong in W. In rough tests of six pairs with W, Pt, Pb or Bi (smeared r²SCAN without spin, in the double-zeta basis), it raised the repulsion by 8 to 48% at 2 to 5 eV, and moved it by up to 5% near 35 eV, and by at most 0.6% over 200 eV. So the last few eV are probably too low, and the free atom's spin needn't be the real one's.", "Some of these results are doubtful; see the notes after them."], "free_atoms_in_r²SCAN": {"Y": {"spin": 1, "highest_filled_level_eV": -3.2}, "W": {"spin": 6, "highest_filled_level_eV": -4.3}}, "energies_eV": [{"distance_Å": 0.35, "r²SCAN": 9739.8, "LDA": 9718.8, "PBE0": 9734.3, "ωB97M-V": 9739.3, "Hartree–Fock": 9745.9, "ZBL": 10704.7, "Kr–C": 9650.7, "Molière": 11022.2}, {"distance_Å": 0.4, "r²SCAN": 6687.4, "LDA": 6669.1, "PBE0": 6683.4, "ωB97M-V": 6687.3, "Hartree–Fock": 6695.8, "ZBL": 7362.3, "Kr–C": 6575.5, "Molière": 7856.2}, {"distance_Å": 0.45, "r²SCAN": 4704.6, "LDA": 4689.2, "PBE0": 4701.5, "ωB97M-V": 4704.5, "Hartree–Fock": 4713.0, "ZBL": 5207.3, "Kr–C": 4602.1, "Molière": 5717.4}, {"distance_Å": 0.5, "r²SCAN": 3332.5, "LDA": 3319.8, "PBE0": 3330.0, "ωB97M-V": 3332.3, "Hartree–Fock": 3338.7, "ZBL": 3767.4, "Kr–C": 3293.1, "Molière": 4225.1}, {"distance_Å": 0.6, "r²SCAN": 1747.3, "LDA": 1738.5, "PBE0": 1746.0, "ωB97M-V": 1747.2, "Hartree–Fock": 1751.6, "MP2": 1745.1, "CCSD(T)": 1747.1, "ZBL": 2078.5, "Kr–C": 1777.6, "Molière": 2383.7}, {"distance_Å": 0.7, "r²SCAN": 993.8, "LDA": 986.8, "PBE0": 993.2, "ωB97M-V": 994.1, "Hartree–Fock": 999.3, "MP2": 991.4, "CCSD(T)": 993.6, "ZBL": 1208.8, "Kr–C": 1011.9, "Molière": 1386.3}, {"distance_Å": 0.8, "r²SCAN": 594.0, "LDA": 588.0, "PBE0": 593.7, "ωB97M-V": 594.5, "Hartree–Fock": 600.8, "MP2": 591.5, "CCSD(T)": 594.1, "ZBL": 731.2, "Kr–C": 598.4, "Molière": 823.6}, {"distance_Å": 0.9, "r²SCAN": 361.8, "LDA": 356.7, "PBE0": 361.7, "ωB97M-V": 362.4, "Hartree–Fock": 369.3, "MP2": 359.2, "CCSD(T)": 362.1, "ZBL": 456.4, "Kr–C": 363.7, "Molière": 497.2}, {"distance_Å": 1.0, "r²SCAN": 222.6, "LDA": 218.1, "PBE0": 222.7, "ωB97M-V": 223.4, "Hartree–Fock": 230.6, "MP2": 220.0, "CCSD(T)": 223.0, "ZBL": 292.4, "Kr–C": 225.6, "Molière": 303.9}, {"distance_Å": 1.1, "r²SCAN": 138.2, "LDA": 134.4, "PBE0": 138.4, "ωB97M-V": 138.9, "Hartree–Fock": 145.8, "MP2": 135.7, "CCSD(T)": 138.6, "ZBL": 191.7, "Kr–C": 142.1, "Molière": 187.7}, {"distance_Å": 1.2, "r²SCAN": 86.58, "LDA": 83.14, "PBE0": 86.68, "ωB97M-V": 87.18, "Hartree–Fock": 93.81, "MP2": 84.14, "CCSD(T)": 86.86, "ZBL": 128.3, "Kr–C": 90.48, "Molière": 116.8}, {"distance_Å": 1.3, "r²SCAN": 53.97, "LDA": 50.83, "PBE0": 53.99, "ωB97M-V": 54.39, "Hartree–Fock": 60.74, "MP2": 51.73, "CCSD(T)": 54.21, "ZBL": 87.49, "Kr–C": 58.16, "Molière": 73.26}, {"distance_Å": 1.4, "r²SCAN": 32.87, "LDA": 29.93, "PBE0": 32.88, "ωB97M-V": 33.28, "Hartree–Fock": 39.44, "MP2": 30.68, "CCSD(T)": 33.06, "ZBL": 60.68, "Kr–C": 37.65, "Molière": 46.2}, {"distance_Å": 1.5, "r²SCAN": 19.42, "LDA": 16.65, "PBE0": 19.43, "ωB97M-V": 19.82, "Hartree–Fock": 25.79, "MP2": 17.27, "CCSD(T)": 19.55, "ZBL": 42.74, "Kr–C": 24.52, "Molière": 29.29}, {"distance_Å": 1.6, "r²SCAN": 10.97, "LDA": 8.337, "PBE0": 10.99, "ωB97M-V": 11.36, "Hartree–Fock": 16.62, "MP2": 8.842, "CCSD(T)": 11.01, "ZBL": 30.53, "Kr–C": 16.05, "Molière": 18.65}, {"distance_Å": 1.8, "r²SCAN": 2.21, "LDA": -0.049, "PBE0": 2.275, "ωB97M-V": 2.606, "Hartree–Fock": 7.246, "MP2": 1.21, "CCSD(T)": 2.315, "ZBL": 16.14, "Kr–C": 6.959, "Molière": 7.648}, {"distance_Å": 2.0, "r²SCAN": -0.889, "LDA": -2.994, "PBE0": -0.799, "ωB97M-V": -0.411, "Hartree–Fock": 3.652, "MP2": -1.632, "CCSD(T)": -0.829, "ZBL": 8.871, "Kr–C": 3.057, "Molière": 3.176}, {"distance_Å": 2.2, "r²SCAN": -1.859, "LDA": -3.686, "PBE0": -1.667, "ωB97M-V": -1.196, "Hartree–Fock": 2.15, "MP2": -1.267, "CCSD(T)": -1.674, "ZBL": 5.021, "Kr–C": 1.357, "Molière": 1.332}], "closest_approach": {"about": "The turning point of a head-on collision with that energy in the centre-of-mass frame, by interpolating each method's energies.", "values": [{"energy_eV": 1, "distance_Å": {"r²SCAN": 1.856, "LDA": 1.759, "PBE0": 1.859, "ωB97M-V": 1.877, "MP2": 1.809, "CCSD(T)": 1.859, "ZBL": 2.807, "Kr–C": 2.276, "Molière": 2.266}, "formulas'_errors_in_%_of_r²SCAN's_distance": {"ZBL": 51.3, "Kr–C": 22.6, "Molière": 22.1}, "of_the_methods_but_Hartree–Fock": {"spread_in_%_of_r²SCAN's_distance": 6.3, "against_ZBL": "all stop the atoms closer together"}}, {"energy_eV": 3, "distance_Å": {"r²SCAN": 1.77, "LDA": 1.702, "PBE0": 1.772, "ωB97M-V": 1.784, "Hartree–Fock": 2.068, "MP2": 1.732, "CCSD(T)": 1.774, "ZBL": 2.388, "Kr–C": 2.005, "Molière": 2.013}, "formulas'_errors_in_%_of_r²SCAN's_distance": {"ZBL": 34.9, "Kr–C": 13.2, "Molière": 13.7}, "of_the_methods_but_Hartree–Fock": {"spread_in_%_of_r²SCAN's_distance": 4.7, "against_ZBL": "all stop the atoms closer together"}}, {"energy_eV": 10, "distance_Å": {"r²SCAN": 1.615, "LDA": 1.576, "PBE0": 1.615, "ωB97M-V": 1.621, "Hartree–Fock": 1.719, "MP2": 1.583, "CCSD(T)": 1.615, "ZBL": 1.959, "Kr–C": 1.713, "Molière": 1.74}, "formulas'_errors_in_%_of_r²SCAN's_distance": {"ZBL": 21.3, "Kr–C": 6.1, "Molière": 7.7}, "of_the_methods_but_Hartree–Fock": {"spread_in_%_of_r²SCAN's_distance": 2.8, "against_ZBL": "all stop the atoms closer together"}}, {"energy_eV": 30, "distance_Å": {"r²SCAN": 1.418, "LDA": 1.4, "PBE0": 1.418, "ωB97M-V": 1.42, "Hartree–Fock": 1.465, "MP2": 1.404, "CCSD(T)": 1.419, "ZBL": 1.605, "Kr–C": 1.453, "Molière": 1.495}, "formulas'_errors_in_%_of_r²SCAN's_distance": {"ZBL": 13.2, "Kr–C": 2.5, "Molière": 5.4}, "of_the_methods_but_Hartree–Fock": {"spread_in_%_of_r²SCAN's_distance": 1.5, "against_ZBL": "all stop the atoms closer together"}}, {"energy_eV": 100, "distance_Å": {"r²SCAN": 1.169, "LDA": 1.162, "PBE0": 1.169, "ωB97M-V": 1.171, "Hartree–Fock": 1.185, "MP2": 1.164, "CCSD(T)": 1.17, "ZBL": 1.265, "Kr–C": 1.178, "Molière": 1.233}, "formulas'_errors_in_%_of_r²SCAN's_distance": {"ZBL": 8.2, "Kr–C": 0.7, "Molière": 5.5}, "of_the_methods_but_Hartree–Fock": {"spread_in_%_of_r²SCAN's_distance": 0.8, "against_ZBL": "all stop the atoms closer together"}}, {"energy_eV": 300, "distance_Å": {"r²SCAN": 0.938, "LDA": 0.935, "PBE0": 0.938, "ωB97M-V": 0.939, "Hartree–Fock": 0.944, "MP2": 0.937, "CCSD(T)": 0.939, "ZBL": 0.994, "Kr–C": 0.94, "Molière": 1.003}, "formulas'_errors_in_%_of_r²SCAN's_distance": {"ZBL": 5.9, "Kr–C": 0.2, "Molière": 6.9}, "of_the_methods_but_Hartree–Fock": {"spread_in_%_of_r²SCAN's_distance": 0.4, "against_ZBL": "all stop the atoms closer together"}}, {"energy_eV": 1000, "distance_Å": {"r²SCAN": 0.699, "LDA": 0.698, "PBE0": 0.699, "ωB97M-V": 0.699, "Hartree–Fock": 0.7, "MP2": 0.698, "CCSD(T)": 0.699, "ZBL": 0.737, "Kr–C": 0.702, "Molière": 0.762}, "formulas'_errors_in_%_of_r²SCAN's_distance": {"ZBL": 5.4, "Kr–C": 0.5, "Molière": 9.1}, "of_the_methods_but_Hartree–Fock": {"spread_in_%_of_r²SCAN's_distance": 0.2, "against_ZBL": "all stop the atoms closer together"}}, {"energy_eV": 3000, "distance_Å": {"r²SCAN": 0.516, "LDA": 0.515, "PBE0": 0.515, "ωB97M-V": 0.516, "Hartree–Fock": 0.516, "ZBL": 0.537, "Kr–C": 0.514, "Molière": 0.559}, "formulas'_errors_in_%_of_r²SCAN's_distance": {"ZBL": 4.2, "Kr–C": -0.2, "Molière": 8.4}, "of_the_methods_but_Hartree–Fock": {"spread_in_%_of_r²SCAN's_distance": 0.1, "against_ZBL": "all stop the atoms closer together"}}]}, "momentum_transfer_cross_section": {"about": "The classical scattering integral of 1 − cos θ over the impact area, at that energy in the centre-of-mass frame, by our own quadrature. A calculated curve counts only where it's positive, so the pair's attraction is left out. The nuclear stopping is the energy that the moving atom loses to one at rest, integrated over the impact area, and so is that area times half its loss in a head-on collision. It's for the elements' mean masses, and leaves out electronic stopping.", "values": [{"energy_eV": 100, "area_Å²": {"r²SCAN": 4.89, "LDA": 4.82, "PBE0": 4.89, "ωB97M-V": 4.9, "MP2": 4.83, "CCSD(T)": 4.89, "ZBL": 5.78, "Kr–C": 4.94, "Molière": 5.35}, "formulas'_errors_in_%_of_r²SCAN's_area": {"ZBL": 18.4, "Kr–C": 1.1, "Molière": 9.5}, "nuclear_stopping": {"Y on W": {"energy_in_the_laboratory_eV": 148, "eV_Å²": {"r²SCAN": 319.0, "ZBL": 377.0}}, "W on Y": {"energy_in_the_laboratory_eV": 307, "eV_Å²": {"r²SCAN": 659.0, "ZBL": 780.0}}}}, {"energy_eV": 300, "area_Å²": {"r²SCAN": 3.23, "LDA": 3.21, "PBE0": 3.23, "ωB97M-V": 3.23, "MP2": 3.22, "CCSD(T)": 3.23, "ZBL": 3.64, "Kr–C": 3.23, "Molière": 3.63}, "formulas'_errors_in_%_of_r²SCAN's_area": {"ZBL": 12.7, "Kr–C": 0.1, "Molière": 12.3}, "nuclear_stopping": {"Y on W": {"energy_in_the_laboratory_eV": 445, "eV_Å²": {"r²SCAN": 632.0, "ZBL": 712.0}}, "W on Y": {"energy_in_the_laboratory_eV": 920, "eV_Å²": {"r²SCAN": 1310.0, "ZBL": 1470.0}}}}, {"energy_eV": 1000, "area_Å²": {"r²SCAN": 1.86, "LDA": 1.86, "PBE0": 1.86, "ωB97M-V": 1.87, "MP2": 1.86, "CCSD(T)": 1.86, "ZBL": 2.06, "Kr–C": 1.87, "Molière": 2.18}, "formulas'_errors_in_%_of_r²SCAN's_area": {"ZBL": 10.6, "Kr–C": 0.2, "Molière": 16.9}, "nuclear_stopping": {"Y on W": {"energy_in_the_laboratory_eV": 1484, "eV_Å²": {"r²SCAN": 1220.0, "ZBL": 1340.0}}, "W on Y": {"energy_in_the_laboratory_eV": 3068, "eV_Å²": {"r²SCAN": 2510.0, "ZBL": 2780.0}}}}, {"energy_eV": 3000, "area_Å²": {"r²SCAN": 1.03, "LDA": 1.03, "PBE0": 1.03, "ωB97M-V": 1.03, "ZBL": 1.14, "Kr–C": 1.04, "Molière": 1.23}, "formulas'_errors_in_%_of_r²SCAN's_area": {"ZBL": 9.9, "Kr–C": 0.5, "Molière": 19.3}, "nuclear_stopping": {"Y on W": {"energy_in_the_laboratory_eV": 4451, "eV_Å²": {"r²SCAN": 2020.0, "ZBL": 2220.0}}, "W on Y": {"energy_in_the_laboratory_eV": 9203, "eV_Å²": {"r²SCAN": 4180.0, "ZBL": 4600.0}}}}]}, "electronic_states": {"about": "In r²SCAN. The screening is the energy as a share of the bare nuclei's repulsion. The spin is the excess of electrons with one spin over those with the other, or 2S. Where S² is well over S(S + 1), the determinant mixes several spin states, and its spin needn't be the true ground state's. Other methods' spins are given where their lowest configuration's differs. A dipole is positive if the second atom's end is. The next configuration's energy is over the lowest's, and is given only where one that was run lies within 1 eV. It has to differ in its numbers of σ, π, δ or φ electrons, or of doubly filled orbitals.", "values": [{"distance_Å": 0.35, "screening": 0.082, "electrons": "40 σ, 47 π, 22 δ, 4 φ", "spin": 3, "S²": 3.78, "highest_filled_level_eV": -3.6, "dipole_D": -1.76, "spin_in_other_methods": {"Hartree–Fock": 5}, "next_configuration_eV": 0.28, "starts_tried": 20}, {"distance_Å": 0.4, "screening": 0.0644, "electrons": "40 σ, 48 π, 21 δ, 4 φ", "spin": 1, "S²": 0.76, "highest_filled_level_eV": -2.71, "dipole_D": -0.05, "next_configuration_eV": 0.18, "starts_tried": 16}, {"distance_Å": 0.45, "screening": 0.0509, "electrons": "41 σ, 48 π, 20 δ, 4 φ", "spin": 1, "S²": 0.75, "highest_filled_level_eV": -4.56, "dipole_D": -1.64, "starts_tried": 8}, {"distance_Å": 0.5, "screening": 0.0401, "electrons": "41 σ, 48 π, 20 δ, 4 φ", "spin": 1, "S²": 0.76, "highest_filled_level_eV": -4.77, "dipole_D": -0.52, "starts_tried": 6}, {"distance_Å": 0.6, "screening": 0.0252, "electrons": "41 σ, 48 π, 20 δ, 4 φ", "spin": 1, "S²": 0.76, "highest_filled_level_eV": -4.19, "dipole_D": 1.05, "starts_tried": 5}, {"distance_Å": 0.7, "screening": 0.0167, "electrons": "41 σ, 48 π, 20 δ, 4 φ", "spin": 1, "S²": 0.75, "highest_filled_level_eV": -4.21, "dipole_D": 0.92, "starts_tried": 6}, {"distance_Å": 0.8, "screening": 0.0114, "electrons": "41 σ, 48 π, 20 δ, 4 φ", "spin": 1, "S²": 0.75, "highest_filled_level_eV": -4.75, "dipole_D": -0.08, "starts_tried": 6}, {"distance_Å": 0.9, "screening": 0.00784, "electrons": "41 σ, 48 π, 20 δ, 4 φ", "spin": 1, "S²": 0.75, "highest_filled_level_eV": -5.65, "dipole_D": -0.5, "next_configuration_eV": 0.84, "starts_tried": 6}, {"distance_Å": 1.0, "screening": 0.00536, "electrons": "42 σ, 47 π, 20 δ, 4 φ", "spin": 1, "S²": 0.75, "highest_filled_level_eV": -4.84, "dipole_D": -0.31, "starts_tried": 9}, {"distance_Å": 1.1, "screening": 0.00366, "electrons": "42 σ, 47 π, 20 δ, 4 φ", "spin": 1, "S²": 0.75, "highest_filled_level_eV": -4.53, "dipole_D": -0.25, "starts_tried": 11}, {"distance_Å": 1.2, "screening": 0.0025, "electrons": "42 σ, 47 π, 20 δ, 4 φ", "spin": 1, "S²": 0.76, "highest_filled_level_eV": -4.37, "dipole_D": -0.27, "next_configuration_eV": 0.54, "starts_tried": 14}, {"distance_Å": 1.3, "screening": 0.00169, "electrons": "42 σ, 48 π, 19 δ, 4 φ", "spin": 1, "S²": 0.75, "highest_filled_level_eV": -4.34, "dipole_D": -0.31, "next_configuration_eV": 0.33, "starts_tried": 17}, {"distance_Å": 1.4, "screening": 0.00111, "electrons": "42 σ, 48 π, 19 δ, 4 φ", "spin": 1, "S²": 0.75, "highest_filled_level_eV": -3.7, "dipole_D": -0.61, "next_configuration_eV": 0.94, "starts_tried": 14}, {"distance_Å": 1.5, "screening": 0.000701, "electrons": "42 σ, 48 π, 19 δ, 4 φ", "spin": 1, "S²": 0.75, "highest_filled_level_eV": -3.13, "dipole_D": -1.01, "starts_tried": 14}, {"distance_Å": 1.6, "screening": 0.000422, "electrons": "42 σ, 48 π, 19 δ, 4 φ", "spin": 1, "S²": 0.76, "highest_filled_level_eV": -2.75, "dipole_D": -1.5, "spin_in_other_methods": {"Hartree–Fock": 3}, "next_configuration_eV": 0.42, "starts_tried": 16}, {"distance_Å": 1.8, "screening": 9.57e-05, "electrons": "43 σ, 48 π, 18 δ, 4 φ", "spin": 1, "S²": 1.77, "highest_filled_level_eV": -3.42, "dipole_D": -4.32, "spin_in_other_methods": {"LDA": 3, "PBE0": 3, "ωB97M-V": 3, "Hartree–Fock": 3, "CCSD(T)": 3}, "next_configuration_eV": 0.62, "starts_tried": 17}, {"distance_Å": 2.0, "screening": -4.28e-05, "electrons": "43 σ, 48 π, 18 δ, 4 φ", "spin": 3, "S²": 3.89, "highest_filled_level_eV": -3.66, "dipole_D": -4.19, "spin_in_other_methods": {"MP2": 1}, "next_configuration_eV": 0.63, "starts_tried": 19}, {"distance_Å": 2.2, "screening": -9.84e-05, "electrons": "43 σ, 48 π, 18 δ, 4 φ", "spin": 3, "S²": 4.07, "highest_filled_level_eV": -3.54, "dipole_D": -3.46, "spin_in_other_methods": {"Hartree–Fock": 5}, "next_configuration_eV": 0.59, "starts_tried": 21}]}, "convergence_with_the_basis": [{"distance_Å": 0.5, "r²SCAN_eV": {"double_zeta": 3353.4, "triple_zeta": 3332.5, "quadruple_zeta": 3326.5}, "triple_over_quadruple_in_%": 0.2}, {"distance_Å": 0.9, "r²SCAN_eV": {"double_zeta": 364.9, "triple_zeta": 361.8, "quadruple_zeta": 359.4}, "triple_over_quadruple_in_%": 0.7}, {"distance_Å": 1.4, "r²SCAN_eV": {"double_zeta": 33.12, "triple_zeta": 32.87, "quadruple_zeta": 32.46}, "triple_over_quadruple_in_%": 1.2}, {"distance_Å": 1.8, "r²SCAN_eV": {"double_zeta": 2.334, "triple_zeta": 2.21, "quadruple_zeta": 2.139}, "triple_over_quadruple_in_%": 3.4}], "against_VASP": {"about": "How close VASP's PAW files can come. These are other runs than those above: r²SCAN without spin and with Fermi smearing of 0.3 eV, for the pair and its atoms, so that both codes treat spin and occupations alike. The values are free energies. VASP had its PBE-made files, a cubic box of 11 Å and the stated cutoff. Its error is against PySCF with all electrons, and includes those of its frozen cores, its overlapping spheres, its cutoff and its box, and that of PySCF's basis. The box's reached 3.5% in tests with Cs, at 3 eV. VASP's error is given as a percentage only where the all-electron repulsion is over 3 eV. A null is a run that didn't converge or finish, as VASP's may not where its spheres overlap far.", "values": [{"distance_Å": 1.1, "all_electrons_eV": 135.4, "VASP_eV": {"Y_sv and W at 400 eV": 71.3, "Y_sv and W_sv at 400 eV": 154.9, "Y_sv_GW and W_sv_GW at 900 eV": 136.9}, "error_in_%": {"Y_sv and W at 400 eV": -47.4, "Y_sv and W_sv at 400 eV": 14.4, "Y_sv_GW and W_sv_GW at 900 eV": 1.1}}, {"distance_Å": 1.2, "all_electrons_eV": 83.74, "VASP_eV": {"Y_sv and W at 400 eV": 44.71, "Y_sv and W_sv at 400 eV": 101.0, "Y_sv_GW and W_sv_GW at 900 eV": 86.37}, "error_in_%": {"Y_sv and W at 400 eV": -46.6, "Y_sv and W_sv at 400 eV": 20.6, "Y_sv_GW and W_sv_GW at 900 eV": 3.1}}, {"distance_Å": 1.3, "all_electrons_eV": 51.14, "VASP_eV": {"Y_sv and W at 400 eV": 29.13, "Y_sv and W_sv at 400 eV": 63.82, "Y_sv_GW and W_sv_GW at 900 eV": 53.09}, "error_in_%": {"Y_sv and W at 400 eV": -43.0, "Y_sv and W_sv at 400 eV": 24.8, "Y_sv_GW and W_sv_GW at 900 eV": 3.8}}, {"distance_Å": 1.4, "all_electrons_eV": 30.19, "VASP_eV": {"Y_sv and W at 400 eV": 19.37, "Y_sv and W_sv at 400 eV": 38.15, "Y_sv_GW and W_sv_GW at 900 eV": 31.28}, "error_in_%": {"Y_sv and W at 400 eV": -35.8, "Y_sv and W_sv at 400 eV": 26.3, "Y_sv_GW and W_sv_GW at 900 eV": 3.6}}, {"distance_Å": 1.5, "all_electrons_eV": 16.76, "VASP_eV": {"Y_sv and W at 400 eV": 11.84, "Y_sv and W_sv at 400 eV": 21.01, "Y_sv_GW and W_sv_GW at 900 eV": 17.28}, "error_in_%": {"Y_sv and W at 400 eV": -29.3, "Y_sv and W_sv at 400 eV": 25.4, "Y_sv_GW and W_sv_GW at 900 eV": 3.1}}, {"distance_Å": 1.6, "all_electrons_eV": 8.252, "VASP_eV": {"Y_sv and W at 400 eV": 6.005, "Y_sv and W_sv at 400 eV": 10.22, "Y_sv_GW and W_sv_GW at 900 eV": 8.496}, "error_in_%": {"Y_sv and W at 400 eV": -27.2, "Y_sv and W_sv at 400 eV": 23.8, "Y_sv_GW and W_sv_GW at 900 eV": 3.0}}, {"distance_Å": 1.8, "all_electrons_eV": -0.214, "VASP_eV": {"Y_sv and W at 400 eV": -0.699, "Y_sv and W_sv at 400 eV": 0.106, "Y_sv_GW and W_sv_GW at 900 eV": -0.175}}, {"distance_Å": 2.0, "all_electrons_eV": -3.195, "VASP_eV": {"Y_sv and W at 400 eV": -3.287, "Y_sv and W_sv at 400 eV": -3.102, "Y_sv_GW and W_sv_GW at 900 eV": -3.215}}, {"distance_Å": 2.2, "all_electrons_eV": -4.099, "VASP_eV": {"Y_sv and W at 400 eV": -4.124, "Y_sv and W_sv at 400 eV": -4.053, "Y_sv_GW and W_sv_GW at 900 eV": -4.126}}, {"distance_Å": 2.4, "all_electrons_eV": -4.109, "VASP_eV": {"Y_sv and W at 400 eV": -4.118, "Y_sv and W_sv at 400 eV": -4.075, "Y_sv_GW and W_sv_GW at 900 eV": -4.117}}]}, "notes_on_the_results": {"doubts": ["At 2, 2.2 Å a coupled-cluster amplitude is over 0.25, so one determinant describes the pair poorly, and MP2 and CCSD(T) are less sure there.", "At 1.5, 1.6 Å MP2 is over 1.5 eV and over 10% from CCSD(T), so its second order isn't enough there."]}, "run_times": ["a free atom's levels in PySCF, in r²SCAN and then Hartree–Fock, to choose its frozen core, 2 runs (1 atoms): 4 to 18 s each on 16 vCPUs (AMD EPYC).", "all-electron runs of a free atom in PySCF: a search of its configurations in r²SCAN, and then LDA, PBE0, ωB97M-V, Hartree–Fock, MP2 and CCSD(T), 2 runs (1 atoms): 101 to 366 s each on 16 vCPUs (AMD EPYC, Intel Xeon).", "all-electron runs of the pair at each distance in PySCF: a search of its configurations in r²SCAN, and then LDA, PBE0, ωB97M-V, Hartree–Fock, MP2 and CCSD(T) (2 atoms): 14,200 s on 32 vCPUs (AMD EPYC).", "a search of the pair's configurations, in all-electron Hartree–Fock in PySCF (2 atoms): 4,938 s on 32 vCPUs (AMD EPYC).", "all-electron runs of a free atom in PySCF, from each high-spin filling of its s and d orbitals: r²SCAN, LDA, PBE0, ωB97M-V, Hartree–Fock, MP2 and CCSD(T), 2 runs (1 atoms): 120 to 236 s each on 16 vCPUs (AMD EPYC, Intel Xeon).", "all-electron r²SCAN single points without spin in PySCF, of the pair and its atoms (2 atoms): 482 s on 16 vCPUs (AMD EPYC)."]}